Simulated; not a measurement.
{"formula": "Hg2Ru2O7", "space_group": "Fd-3m", "property": "magnetocrystalline anisotropy and orbital moments", "method": {"name": "r²SCAN with spin–orbit coupling, in the projected form, by second variation, without the spins' canting", "program": "dft", "known_error": "On insulators with first-row d³ or high-spin d⁵ ions in our tests, it missed the measured anisotropy by up to 0.35 meV per magnetic atom. On eight of those in the DFT code, second variation missed by up to 0.13 meV, which was half of that crystal's measured value, and gave the wrong sign for one with a tiny anisotropy. r²SCAN has no unique form for spins that can tilt. On 60 random magnets with small cells, in the DFT code but with older PAW data and coarser k-meshes, the spin–orbit part in its multicollinear form, which we trust less, differed from the projected form's by a median of 21%, and had the other sign for 6."}, "notes": ["With so heavy an element, second variation can be a third off a self-consistent result.", "With 4d and 5d ions we have set three insulators against measurements, whose sizes are uncertain by a factor of two or three. For SrRu₂O₆ and NaOsO₃ r²SCAN gave the measured easy axis, but a smaller size, by up to about five times, or fifteen with canting left out. For (NH₄)₂ReF₆, with rubidium standing in for its ammonium, it gave about twice the size that a powder's susceptibility suggests, and the other sign.", "The anisotropy is for 0 K, and includes the dipolar energy. We haven't tested the orbital moments against measurements.", "An element's sites are numbered as they come in the structure.", "The remaining notes are on the crystal's structure and ground state.", "The ground state's band edges weren't searched for again with spin–orbit coupling, so its gap with that may be too wide. The ground state's two gaps alone don't show whether spin–orbit coupling has inverted the bands.", "The magnetic orders were compared without spin–orbit coupling, which is strong on Ru, and can change which is lowest.", "r²SCAN can choose the wrong magnetic order, or give one to a crystal that really has none."], "caution": "The crystal's structure or ground state is in some doubt; see the notes after the results.", "structure": {"origin_choice": 2, "cell": {"a": 10.225}, "sites": [["Hg", "16c", 0, 0, 0], ["Ru", "16d", 0.5, 0.5, 0.5], ["O", "8a", 0.125, 0.125, 0.125], ["O", "48f", 0.4333, 0.125, 0.125]], "relaxed_in": "r²SCAN", "starting_structure": "a measured one from the Crystallography Open Database"}, "values": {"anisotropy_constant_MJ_per_m3": -0.13, "anisotropy_energy_meV_per_magnetic_atom": -0.053, "easy_plane_at_right_angles_to": "c", "direction_is_clear_of_the_known_error": false, "orbital_moments_μB": {"spins along c": {"Hg": 0.003, "Ru": -0.011, "O2": 0.002}, "spins along [110]": {"Hg": 0.002, "Ru": -0.009, "O2": 0.005}}}, "ground_state": {"method": "r²SCAN", "program": "dft", "energy_above_hull_meV_per_atom": 0, "magnetic_order": "antiferromagnetic"}, "notes_on_the_results": {"notes": ["In the calculated order, spins are opposed in 2/3 of the Ru–Ru pairs at 3.61 Å. The real crystal's pattern can be another.", "Spin–orbit coupling is added to the collinear state by second variation. In r²SCAN the spin moments within atomic spheres are Ru ±1.30; O2 ±0.13 and 0.00 μB.", "The spins come out lying in the plane at right angles to c. Along c they cost 0.053 meV per magnetic atom more, so K = −0.126 MJ/m³, to within about 0.011 from the k-points and their smearing. In our tests on insulators semilocal functionals have missed by as much as this K, so which direction is easiest is in some doubt. The order has less symmetry than the crystal, and this is for the domain whose spins are reversed by the shortest step along [011] and kept by that along [110].", "In meV per magnetic atom, the energy along [110] less that along c is made of −0.061 from spin–orbit coupling in second variation and +0.008 from the dipolar fields between the atoms (without a sample's shape). Half the change in each element's spin–orbit energy is Hg −0.052, Ru −0.005, O −0.003. That splits what two elements cause together equally between them, and would add up to the first part if second order were exact.", "Orbital moments are means over a site's atoms, projected on orthogonalised (Löwdin) atomic orbitals, in second variation, and positive where parallel to the atom's spin.", "The dipolar part is summed over the spin density of the run without spin–orbit coupling. It leaves out each atom's field on itself, taking an atom to be all the points that lie nearest to it. With touching spheres as the atoms, it would be +0.009 meV per magnetic atom, in place of +0.008.", "In its projected form, r²SCAN sees the spin density only along the direction that is being tested, so a tilt of the spins away from that direction has no exchange field. Symmetry lets the spins cant when they lie along some of these directions. The projected form leaves out the energy of that canting, which can exceed the whole anisotropy, and reverse its sign. Second variation in the multicollinear form, which includes canting but can also give an ion a false anisotropy, above all one of spin ½, would make the whole energy along [110] less that along c −0.016 meV per magnetic atom, in place of −0.053.", "The finest k-mesh has 576 points, with a smearing of 0.1 eV. The directions are compared by their free energies at that smearing. Summing the second variation by tetrahedra, which have no smearing but converge more slowly with the k-mesh, would make the whole energy along [110] less that along c −0.044 meV per magnetic atom, in place of −0.053. The PAW data and the cutoff, of 594 eV, are the defaults of the DFT code.", "The remaining notes are on the crystal's structure and ground state.", "In its magnetic order, a distortion shifts atoms by up to 0.05 Å, which is averaged out in the structure that is given.", "Without a U, the gap in r²SCAN of a compound with moments on an open d shell can be several times too narrow."]}, "run_times": {"this_property": ["r²SCAN single point (44 atoms, 72 k-points, spin-polarised): 31 s on 16 vCPUs (Intel Xeon).", "NumPy and SciPy, dipolar sum over the spin density: 16 s on 16 vCPUs (Intel Xeon).", "r²SCAN single point with force-theorem magnetic anisotropy, continued from the converged state, 2 runs (44 atoms, 72 k-points, 576-point k-mesh for the non-self-consistent bands, spin-polarised): 7.5 to 8.8 min each on 16 vCPUs (Intel Xeon).", "Together these used 4.5 vCPU-hours."]}}